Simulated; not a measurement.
{"formula": "ScPuBr4", "space_group": "P-1", "property": "magnetic ground state among collinear orders", "method": {"name": "r²SCAN+rVV10", "program": "dft", "known_error": "On compounds of Ce, Yb and the actinides in our tests, it told rightly whether a magnet has a net moment or is an antiferromagnet in 29 of 41, and gave moments to 30 of 43 that have no magnetic order."}, "notes": ["The moments are spins alone, and a site's is that within a sphere whose radius is about 0.4 of its atom's shortest bond.", "A label such as Pu2 counts that element's sites, in the structure's order.", "The values with spin–orbit coupling rest on a further run, with no atom moved and the spins started along c. All the others leave it out. A small change in an actinide's spin doesn't show that the coupling matters little.", "A partly filled 5f shell has several states in r²SCAN, and a calculation can end in one that is up to 0.1 eV per atom above the lowest, with another gap and another ranking of the magnetic orders. An order of the 5f electrons can distort a crystal far more here than it really does: in our tests it strained a cubic one by 3.5%.", "The moments on plutonium are the spins alone, without the orbital moment, which opposes the spin and is usually as large or larger. The real moments on plutonium, and their order, may be quite different, or they may vanish. With five 5f electrons plutonium's real moment is about 1 μB at most, and with six it is zero, so a larger spin here doesn't mean a larger real moment.", "r²SCAN puts the filled 5f levels of plutonium too high and the empty ones too low, so the real gap may be much wider than r²SCAN's, as it was by 1.5 to 2 eV in our tests of three dioxides.", "The ground state's two gaps alone don't show whether spin–orbit coupling has inverted the bands."], "caution": "Some of these results are doubtful; see the notes after them.", "values": {"magnetic_order": "antiferromagnetic", "kind_of_order_is_decided_in_this_method": false, "net_moment_μB_per_formula_unit": 0.0, "site_moments_μB": {"Sc": [0.61, -0.61], "Pu2": [5.33, -5.33], "Pu1": [5.27, -5.27]}, "with_spin_orbit": {"sizes_of_spin_moments_μB": {"Sc": 0.61, "Pu": 5.11}}, "without_it_on_the_same_k_points": {"sizes_of_spin_moments_μB": {"Sc": 0.61, "Pu": 5.3}}}, "structure": {"cell": {"a": 6.791, "b": 7.611, "c": 8.017, "alpha": 75.09, "beta": 88.18, "gamma": 64.02}, "sites": [["Sc", "2i", 0.4471, 0.9961, 0.2603], ["Pu", "1a", 0, 0, 0], ["Pu", "1b", 0, 0, 0.5], ["Br", "2i", 0.0201, 0.2851, 0.1779], ["Br", "2i", 0.0882, 0.2477, 0.688], ["Br", "2i", 0.4803, 0.7564, 0.0471], ["Br", "2i", 0.484, 0.7434, 0.5808]], "relaxed_in": "r²SCAN+rVV10", "starting_structure": "a calculated one from the Alexandria database"}, "ground_state": {"method": "r²SCAN+rVV10", "program": "dft", "energy_above_hull_meV_per_atom": 52}, "notes_on_the_results": {"notes": ["The lowest orders lie so close that the rougher and the final runs rank them differently, so the kind of order isn't decided.", "By their coarse meshes of k-points, the list's energies can be several meV off.", "The crystal's relaxation began in space group C2/m with 6 atoms in the primitive cell, and didn't keep that symmetry.", "Spins are parallel out to 3.72 Å, and opposed in all of the Sc–Sc pairs at 3.95 Å and in none of the Pu1–Pu2 pairs at 4.01 Å.", "This is the lowest state found from 16 collinear starts. The list's distances and energies, per Sc or Pu atom, are from rougher runs with fewer k-points, on the structure to which parallel spins first relaxed. With the two compared states relaxed and with the full k-points, this state lies 1.5 meV per Sc or Pu atom below parallel spins. The list leaves out further states, from +32 up.", "This order ends lower than in the list, after a relaxation that strains the crystal by up to 3.9% and shifts atoms by up to 0.38 Å.", "Parallel spins gain 8.4 meV per Sc or Pu atom by a distortion that changes the crystal's symmetry, to which an opposed order led, and the comparison allows for that. Much of that gain may come from another filling of the f orbitals, and not from the atoms' moves."]}}